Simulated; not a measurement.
{"formula": "BaSrCu2S2F2", "space_group": "P4mm", "property": "lattice thermal conductivity", "of": {"temperature_K": 600}, "method": {"name": "the phonons' Boltzmann equation with three-phonon, four-phonon and isotope scattering, and wave-like tunnelling between branches, on forces from r²SCAN", "program": "The DFT code, phono3py 4.13 and FourPhonon 1.3, with our own scripts for the force constants", "known_error": "In our tests near 300 K, some in PBEsol, crystals that were too anharmonic for this method or had imaginary modes came out at 0.3 to 4 times the measured value."}, "notes": ["Ba and Sr are ordered here on sites with like surroundings, over which a real sample may mix them at random. The conductivity is the ordered model's. Scattering by disorder is left out, so the disordered alloy's may be several times lower, above all where it mixes unlike masses.", "Wavevectors q are in the reciprocal axes of the conventional cell.", "The remaining notes are on the crystal's structure and ground state.", "r²SCAN puts Cu's and Ag's filled d levels too high, so such a compound's gap is typically 0.6 to 1.1 eV too narrow, and can close."], "caution": "Some of these results are doubtful; see the notes after them.", "values": {"conductivity_W_per_m_K": null}, "structure": {"cell": {"a": 4.012, "c": 8.879}, "sites": [["Ba", "1a", 0, 0, 0], ["Sr", "1b", 0.5, 0.5, 0.3485], ["Cu", "2c", 0.5, 0, 0.6664], ["S", "1a", 0, 0, 0.5169], ["S", "1b", 0.5, 0.5, 0.8195], ["F", "2c", 0.5, 0, 0.1887]], "relaxed_in": "r²SCAN", "starting_structure": "a calculated one from the Open Quantum Materials Database"}, "ground_state": {"method": "r²SCAN", "program": "dft", "energy_above_hull_meV_per_atom": 8, "magnetic_order": "none"}, "notes_on_the_results": {"notes": ["The conductivity isn't settled, since in displacements as large as thermal motion's at 600 K the cubic forces are 34.0% of the harmonic ones, and we trust force constants of the lattice at rest only up to 30%. The fitted force constants give no imaginary phonon.", "Its phonons' widths are on average 36.4% of their frequencies, counting none as over 100%, where we trust this perturbation theory only up to 8%. Without four-phonon scattering, whose calculated rates are unsure once they are so high, the mean width would be 14.4%. The solution itself came to 0.62 W/(m K), as a mean over directions. That and the figures below may be far off, and count as no values. In our tests, crystals that were too anharmonic mostly came out at 0.4 to 0.9 times their measured conductivities, but CuI at 4 times. The force constants were fitted to the forces in 140 randomly displaced supercells, with Born charges found by perturbation theory with r²SCAN.", "By direction, the solution came to 0.72 W/(m K) in the plane of a and b, and 0.44 along c.", "The heat capacity is 2.28 MJ/(m³ K). In displacements as large as classical thermal motion's, the cubic forces are 34% of the harmonic ones. The strongest bonds set that figure, which says little of a loosely held atom. Over all the modes, most of which carry little heat, the phonons' widths are on average 36.4% of their frequencies, and would be 14.4% without four-phonon scattering. Four-phonon collisions make 36% of the scattering of those that carry the heat.", "Half of the heat is carried by phonons below 80 cm⁻¹, and nine tenths below 289, in a spectrum that reaches 386. Half is carried by free paths of over 1.2 nm, in modes that hold 1.8% of the heat capacity. Half is carried by phonons that are faster than 2.1 km/s, and half by those that live longer than 0.73 ps. These medians follow whichever modes still carry the heat, so more scattering can raise them.", "By frequency, in steps of 50 cm⁻¹ from zero, the shares of the heat are 46, 8, 17, 3, 8, 8 and 7%, with 1% above 350. By branch, counted from the lowest at each wavevector, the first 6 carry 21, 16, 11, 1, 0 and 1%, and the other 18 together 50%.", "These are the 8 modes with the largest shares of the heat on this mesh of 1,183 wavevectors, each with its number of equivalent wavevectors, its frequency, speed and lifetime, and their joint share: branch 3 at q = (1/13, 0, 0), ×4, 31 cm⁻¹, 4.6 km/s, 3.2 ps, 3.8%; branch 1 at q = (1/13, 0, 1/7), ×8, 19 cm⁻¹, 2.3 km/s, 7.9 ps, 3.7%; branch 1 at q = (1/13, 0, 0), ×4, 13 cm⁻¹, 2.0 km/s, 16 ps, 3.6%; branch 2 at q = (1/13, 0, 1/7), ×8, 19 cm⁻¹, 2.2 km/s, 7.6 ps, 3.4%; branch 2 at q = (1/13, 0, 0), ×4, 18 cm⁻¹, 2.7 km/s, 7.3 ps, 3.0%; branch 1 at q = (1/13, 1/13, 1/7), ×8, 23 cm⁻¹, 2.3 km/s, 6.8 ps, 2.9%; branch 3 at q = (0, 0, 1/7), ×2, 23 cm⁻¹, 4.3 km/s, 5.8 ps, 2.3%; branch 3 at q = (1/13, 0, 1/7), ×8, 40 cm⁻¹, 4.4 km/s, 1.1 ps, 2.0%. The modes nearest Γ also stand for the longer waves that the mesh misses, so their shares, and those of the lowest frequencies, depend on the mesh. The four-phonon rates are sampled at random, so the lifetime and share of a mode that is scattered mostly that way can be far off.", "It would be 72% higher without four-phonon scattering, the same with one isotope of each element, and 1% lower by relaxation times, which treat every collision as resisting the flow. Tunnelling between modes gives 44% of it, or 0.28 W/(m K), which is left out of the shares of the heat above. Our own correction for the longest sound waves, which phono3py's mesh samples poorly, gives 7% of the conductivity. In grains of 100 nm, whose walls scatter every phonon, it is 0.60 W/(m K), or 97% as much. That includes 0.28 W/(m K) of tunnelling, which was calculated again with the walls' scattering added to the modes' widths. Of the heat in those grains, tunnelling aside, half is carried below 96 cm⁻¹ and nine tenths below 294, and the lowest three branches carry 44%. With tunnelling, the conductivity within such a grain is 0.69 W/(m K) along a, 0.69 along b and 0.42 along c. Tunnelling isn't calculated again for the mean values without four-phonon scattering and with one isotope of each element, but is held at 0.28 W/(m K).", "By the fitted force constants, the lowest optical mode at Γ is 56 cm⁻¹, moving the atoms mostly perpendicular to c, with 85% of its kinetic energy on Cu and 13% on S; and the lowest mode of the waves that double the cell, at Z, is 42 cm⁻¹, moving the atoms mostly perpendicular to c, with 42% of its kinetic energy on Ba, 30% on Cu and 12% on Sr. A mode can be low because its atoms are heavy, so these shares needn't show which atom is held most loosely.", "At 600 K its phonons are strongly damped. Heat then also shifts their frequencies, which is left out, and can change the value by a third or more.", "A separate calculation of its harmonic spectrum, by frozen waves, found no imaginary mode at its own wavevectors."]}, "run_times": {"this_property": ["Drawing of randomly displaced supercells: 1 s on 4 vCPUs (AMD EPYC).", "r²SCAN single point, 142 runs: from 9 s (24 atoms, 6 k-points) to 34 s (40 atoms, 2×2×2 k-mesh) on 4 vCPUs (AMD EPYC), summing to 47 min.", "r²SCAN single point, 2 runs (40 atoms, 10 k-points): 10 s each on 16 vCPUs (AMD EPYC).", "r²SCAN DFPT permittivity and Born charges with their ground state (8 atoms, 100 k-points, further k-points of its own for the field's response): 55 s on 4 vCPUs (AMD EPYC).", "phono3py and FourPhonon, phonon Boltzmann transport with three-phonon scattering and randomly sampled four-phonon processes, after a fit of force constants to given forces (8 atoms, 1,183 three-phonon q-points): 2.3 min on 16 vCPUs (AMD EPYC).", "Together these used 3.9 vCPU-hours."]}}